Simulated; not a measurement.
{"formula": "C14H21NO2S", "space_group": "P1", "property": "band gap", "method": {"name": "HSE06, without phonons or spin–orbit coupling, but for the values that name the coupling", "program": "dft", "known_error": "In our tests on crystals of molecules or rare-gas atoms, HSE06's gap was 2 to 4.6 eV narrower than our G₀W₀'s and 3.8 narrower than one measured band gap, though 0.3 above one edge of absorption."}, "notes": ["Coordinates of k are in the reciprocal axes of the conventional cell."], "caution": "The crystal's structure or ground state is in some doubt; see the notes after the results.", "values": {"band_gap_eV": 4.99, "gap_type": "direct", "valence_top_at": "zone-boundary point k = (0, 0, 0.5)", "conduction_bottom_at": "zone-boundary point k = (0, 0, 0.5)", "least_direct_gap_eV": 4.99, "band_gap_with_spin_orbit_eV": 4.99}, "structure": {"cell": {"a": 6.982, "b": 10.086, "c": 10.76, "alpha": 110.33, "beta": 102.71, "gamma": 96.06}, "sites": [["C", "1a", 0, 0, 0], ["C", "1a", 0.0022, 0.0066, 0.1448], ["C", "1a", 0.0579, 0.3723, 0.8386], ["C", "1a", 0.143, 0.473, 0.992], ["C", "1a", 0.1127, 0.8948, 0.1785], ["C", "1a", 0.123, 0.1612, 0.2337], ["C", "1a", 0.2025, 0.698, 0.7728], ["C", "1a", 0.208, 0.0804, 0.0128], ["C", "1a", 0.2274, 0.8841, 0.6663], ["C", "1a", 0.278, 0.5539, 0.399], ["C", "1a", 0.2887, 0.185, 0.1651], ["C", "1a", 0.3187, 0.7945, 0.7245], ["C", "1a", 0.3351, 0.9741, 0.6224], ["C", "1a", 0.3676, 0.465, 0.4578], ["C", "1a", 0.3928, 0.6419, 0.357], ["C", "1a", 0.5223, 0.797, 0.7379], ["C", "1a", 0.5383, 0.9734, 0.6357], ["C", "1a", 0.5712, 0.4639, 0.4755], ["C", "1a", 0.5967, 0.6423, 0.3729], ["C", "1a", 0.6122, 0.3222, 0.9785], ["C", "1a", 0.632, 0.8853, 0.6934], ["C", "1a", 0.6838, 0.5531, 0.4336], ["C", "1a", 0.7147, 0.5252, 0.9076], ["C", "1a", 0.7183, 0.7347, 0.324], ["C", "1a", 0.7794, 0.3992, 0.9433], ["C", "1a", 0.7934, -0.0116, 0.165], ["C", "1a", 0.85, 0.2948, 0.8272], ["C", "1a", 0.9755, 0.4529, 0.0599], ["H", "1a", 0.0408, 0.432, 0.771], ["H", "1a", 0.0325, 0.7862, 0.1078], ["H", "1a", 0.0201, 0.2352, 0.2285], ["H", "1a", 0.045, 0.6647, 0.7136], ["H", "1a", 0.0692, 0.8843, 0.6543], ["H", "1a", 0.1508, 0.2954, 0.8015], ["H", "1a", 0.1205, 0.9028, 0.2835], ["H", "1a", 0.1198, 0.5534, 0.3864], ["H", "1a", 0.181, 0.5851, 1.0027], ["H", "1a", 0.2643, 0.6013, 0.7637], ["H", "1a", 0.1986, 0.1365, 0.9418], ["H", "1a", 0.2801, 0.4477, 0.0417], ["H", "1a", 0.266, 0.9078, 0.1693], ["H", "1a", 0.209, 0.7535, 0.8815], ["H", "1a", 0.2606, 0.0432, 0.5784], ["H", "1a", 0.3084, 1.0055, 0.986], ["H", "1a", 0.3219, 0.1422, 0.4012], ["H", "1a", 0.3239, 0.7124, 0.3121], ["H", "1a", 0.3249, 0.2974, 0.1769], ["H", "1a", 0.4262, 0.1605, 0.2163], ["H", "1a", 0.4742, 0.2835, 0.894], ["H", "1a", 0.5785, 0.4899, 0.8223], ["H", "1a", 0.5951, 0.7268, 0.7813], ["H", "1a", 0.5794, 0.3947, 0.0703], ["H", "1a", 0.5805, 0.2887, 0.6819], ["H", "1a", 0.6419, 0.3935, 0.5196], ["H", "1a", 0.6547, 0.2292, 0.9997], ["H", "1a", 0.6493, 0.8247, 0.3167], ["H", "1a", 0.683, 0.6038, 0.9965], ["H", "1a", 0.7079, 0.8788, 0.103], ["H", "1a", 0.731, 0.6716, 0.2214], ["H", "1a", 0.7891, 0.8852, 0.7014], ["H", "1a", 0.7101, 0.0632, 0.1341], ["H", "1a", 0.8318, 0.5808, 0.88], ["H", "1a", 0.842, 0.5517, 0.4478], ["H", "1a", 0.8015, 0.0108, 0.2731], ["H", "1a", 0.87, 0.7786, 0.3925], ["H", "1a", 0.8645, 0.1983, 0.851], ["H", "1a", 0.8838, 0.0553, 0.9673], ["H", "1a", 0.9715, 0.5509, 0.1442], ["H", "1a", 0.9969, 0.3702, 0.1031], ["H", "1a", 0.9612, 0.8891, 0.9242], ["O", "1a", 0.023, 0.3783, 0.4861], ["O", "1a", 0.3273, 0.3332, 0.6239], ["O", "1a", 0.5575, 0.0806, 0.4506], ["O", "1a", 0.8739, 0.0493, 0.5888], ["N", "1a", 0.1962, 0.183, 0.379], ["N", "1a", 0.7107, 0.2507, 0.6897], ["S", "1a", 0.2174, 0.3412, 0.4966], ["S", "1a", 0.6798, 0.0867, 0.5807]], "relaxed_in": "r²SCAN+rVV10", "starting_structure": "a measured one from the Crystallography Open Database"}, "ground_state": {"method": "r²SCAN+rVV10", "program": "dft", "energy_above_hull_meV_per_atom": 135, "band_gap_eV": 4.14, "magnetic_order": "none"}, "notes_on_the_results": {"notes": ["The valence bands are as high at a point near k = (0.17, −0.1, 0.25), to within 0.01 eV.", "Spin–orbit coupling doesn't change the gap in r²SCAN on this structure, and so is taken not to change HSE06's.", "The remaining notes are on the crystal's structure and ground state.", "The crystal's relaxation moved far from the starting structure.", "Its volume ends 9% smaller than in the measured structure from which it began. The calculation leaves out thermal and zero-point expansion."]}, "run_times": {"this_property": ["HSE06 single point with band energies (78 atoms, 12 k-points, bands at 7 k-points): 78 s on 32 vCPUs (Intel Xeon).", "r²SCAN single point, 2 runs (78 atoms): 19 s (16 k-points) and 37 s (80 k-points) on 16 vCPUs.", "r²SCAN single point with band energies, 2 runs (78 atoms, 16 k-points): 42 s (bands at 22 k-points) and 67 s (bands at 77 k-points) on 16 vCPUs.", "r²SCAN+SOC single point with band energies (78 atoms, 16 k-points, with a search for the band edges over many further k-points): 6.7 min on 16 vCPUs (Intel Xeon).", "Together these used 3.2 vCPU-hours.", "Of these, the runs added for a study of the band edges with spin–orbit coupling (methods run: r²SCAN, r²SCAN+SOC) used 2.5 vCPU-hours.", "A calculation may also rest on runs that weren't added for it."]}}